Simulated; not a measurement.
{"material": "amorphous Ca₀.₆Ta₀.₄O₁.₆ on GaN", "family": "amorphous insulators on GaN and silicon carbide", "design": {"channel": "GaN", "host": "Ca", "guest": "Ta", "share": 0.4, "nitrogen": 0}, "what": "one periodic stack of amorphous Ca₀.₆Ta₀.₄O₁.₆ and GaN(0001), with two interfaces", "formula": "Ca24Ga120Ta16H18N120O73", "method": "Quenched from the melt with the learned potential PET-MAD, and partly relaxed in r²SCAN with the channel's inner planes held. The barriers use this stack's line-up, HSE06 edges for the channel, and dielectric-dependent PBE0 edges for the vibrating glass. The channel is two mirrored halves, whose backs are capped with hydrogen and face each other across a gap.", "check_against_measurements": {"summary": "Barriers for holes were compared with 18 photoemission values from three groups, mostly of simple oxides on GaN. A change of insulator within one group's values was 0.63 eV off, against 1.03 eV for predicting no change, but among the metal oxides alone it was hardly better than predicting no change. Barriers for electrons failed the same check (1.6 eV off, no better than no change), and oxynitrides, the interface's own dipole and the other properties are unchecked.", "properties": {"barrier for holes": {"bar": "missed, with an error in a change of 0.63 eV, where 0.5 was allowed and predicting no change gives 1.03", "least_change_taken_as_resolved": "0.65 eV"}}, "failed": {"barrier for electrons": "an error in a change of 1.63 eV, against a bar of 0.50 and 1.60 for predicting no change"}}, "known_limit": "Against 12 measured cases on GaN and SiC, ten of this method's conduction edges were within about 0.8 eV, as often high as low. MgO's was about 3 eV too low, and that of an oxide of Al and Ti 1.5 eV too high. So a change in the barrier for electrons between insulators was no better than predicting none.", "caveats": ["By our own rule, a cell is partly crystallised if its cations' strongest Bragg peak is over half a perfect crystal's. Glassy ones have 0.15 to 0.4 of it, and some lie between.", "The hybrid's gaps of these glasses can miss those of real films by about 2 eV either way. Silica's is 9.9 eV against a measured 8.9 (Afanas'ev and Stesmans, 2000), and MgO's barriers on GaN are 2.3 eV for holes and 0.1 for electrons, against a measured 1.2 and 2.8 (Supardan and colleagues, 2019)."], "quench_ps": 13.8, "partly_crystallised": false, "strongest_bragg_peak_of_the_cations": 0.241, "barriers_ev": {"electrons": 1.452, "holes": 1.832}, "r2scan_gap_at_one_k_point_ev": 2.423, "largest_force_left_ev_angstrom": 0.075, "structure_from_learned_potential": {"lattice_angstrom": [[9.567, 5.524, 0.0], [-9.567, 5.524, 0.0], [0.0, 0.0, 48.671]], "sites_fractional": [["Ga", 0.9922, 0.5, 0.5772], ["Ga", 0.1716, 0.8305, 0.5803], ["Ga", 0.0042, 0.0125, 0.5794], ["Ga", 0.1655, 0.343, 0.5779], ["Ga", 0.3376, 0.6687, 0.5785], ["Ga", 0.3323, 0.1672, 0.5728], ["Ga", 0.4969, 0.4952, 0.5744], ["Ga", 0.6674, 0.8333, 0.579], ["Ga", 0.5007, 0.0023, 0.5748], ["Ga", 0.6643, 0.334, 0.5761], ["Ga", 0.8349, 0.67, 0.5696], ["Ga", 0.833, 0.1696, 0.5775], ["N", 0.1669, 0.665, 0.5646], ["N", 0.3304, 0.9964, 0.5628], ["N", 0.1662, 0.1741, 0.5633], ["N", 0.3353, 0.5041, 0.563], ["N", 0.5034, 0.835, 0.5638], ["N", 0.5013, 0.3327, 0.5613], ["N", 0.6655, 0.667, 0.563], ["N", 0.8333, 0.0014, 0.5648], ["N", 0.6681, 0.1703, 0.5629], ["N", 0.8275, 0.5, 0.5618], ["N", 0.0048, 0.8397, 0.5659], ["N", 0.9948, 0.3351, 0.5633], ["Ga", 0.1672, 0.6666, 0.5244], ["Ga", 0.3327, 0.9985, 0.523], ["Ga", 0.1658, 0.1683, 0.5234], ["Ga", 0.3325, 0.5005, 0.5233], ["Ga", 0.5002, 0.8327, 0.5237], ["Ga", 0.5009, 0.3335, 0.5221], ["Ga", 0.665, 0.6671, 0.5225], ["Ga", 0.8332, 0.0002, 0.5243], ["Ga", 0.6675, 0.1673, 0.5231], ["Ga", 0.8328, 0.4982, 0.522], ["Ga", 0.0038, 0.837, 0.5237], ["Ga", 0.9993, 0.3333, 0.5236], ["N", 0.0, 0.5, 0.51], ["N", 0.1667, 0.8333, 0.51], ["N", 0.0, 0.0, 0.51], ["N", 0.1667, 0.3333, 0.51], ["N", 0.3333, 0.6667, 0.51], ["N", 0.3333, 0.1667, 0.51], ["N", 0.5, 0.5, 0.51], ["N", 0.6667, 0.8333, 0.51], ["N", 0.5, 0.0, 0.51], ["N", 0.6667, 0.3333, 0.51], ["N", 0.8333, 0.6667, 0.51], ["N", 0.8333, 0.1667, 0.51], ["Ga", 0.0, 0.5, 0.4698], ["Ga", 0.1667, 0.8333, 0.4698], ["Ga", 0.0, 0.0, 0.4698], ["Ga", 0.1667, 0.3333, 0.4698], ["Ga", 0.3333, 0.6667, 0.4698], ["Ga", 0.3333, 0.1667, 0.4698], ["Ga", 0.5, 0.5, 0.4698], ["Ga", 0.6667, 0.8333, 0.4698], ["Ga", 0.5, 0.0, 0.4698], ["Ga", 0.6667, 0.3333, 0.4698], ["Ga", 0.8333, 0.6667, 0.4698], ["Ga", 0.8333, 0.1667, 0.4698], ["N", 0.1667, 0.6667, 0.4566], ["N", 0.3333, 1.0, 0.4566], ["N", 0.1667, 0.1667, 0.4566], ["N", 0.3333, 0.5, 0.4566], ["N", 0.5, 0.8333, 0.4566], ["N", 0.5, 0.3333, 0.4566], ["N", 0.6667, 0.6667, 0.4566], ["N", 0.8333, 1.0, 0.4566], ["N", 0.6667, 0.1667, 0.4566], ["N", 0.8333, 0.5, 0.4566], ["N", 0.0, 0.8333, 0.4566], ["N", 1.0, 0.3333, 0.4566], ["Ga", 0.1667, 0.6667, 0.4164], ["Ga", 0.3333, 1.0, 0.4164], ["Ga", 0.1667, 0.1667, 0.4164], ["Ga", 0.3333, 0.5, 0.4164], ["Ga", 0.5, 0.8333, 0.4164], ["Ga", 0.5, 0.3333, 0.4164], ["Ga", 0.6667, 0.6667, 0.4164], ["Ga", 0.8333, 1.0, 0.4164], ["Ga", 0.6667, 0.1667, 0.4164], ["Ga", 0.8333, 0.5, 0.4164], ["Ga", 0.0, 0.8333, 0.4164], ["Ga", 1.0, 0.3333, 0.4164], ["N", 0.0, 0.5, 0.4032], ["N", 0.1667, 0.8333, 0.4032], ["N", 0.0, 0.0, 0.4032], ["N", 0.1667, 0.3333, 0.4032], ["N", 0.3333, 0.6667, 0.4032], ["N", 0.3333, 0.1667, 0.4032], ["N", 0.5, 0.5, 0.4032], ["N", 0.6667, 0.8333, 0.4032], ["N", 0.5, 0.0, 0.4032], ["N", 0.6667, 0.3333, 0.4032], ["N", 0.8333, 0.6667, 0.4032], ["N", 0.8333, 0.1667, 0.4032], ["Ga", 0.0, 0.5, 0.363], ["Ga", 0.1667, 0.8333, 0.363], ["Ga", 0.0, 0.0, 0.363], ["Ga", 0.1667, 0.3333, 0.363], ["Ga", 0.3333, 0.6667, 0.363], ["Ga", 0.3333, 0.1667, 0.363], ["Ga", 0.5, 0.5, 0.363], ["Ga", 0.6667, 0.8333, 0.363], ["Ga", 0.5, 0.0, 0.363], ["Ga", 0.6667, 0.3333, 0.363], ["Ga", 0.8333, 0.6667, 0.363], ["Ga", 0.8333, 0.1667, 0.363], ["N", 0.1667, 0.6667, 0.3499], ["N", 0.3333, 1.0, 0.3499], ["N", 0.1667, 0.1667, 0.3499], ["N", 0.3333, 0.5, 0.3499], ["N", 0.5, 0.8333, 0.3499], ["N", 0.5, 0.3333, 0.3499], ["N", 0.6667, 0.6667, 0.3499], ["N", 0.8333, 1.0, 0.3499], ["N", 0.6667, 0.1667, 0.3499], ["N", 0.8333, 0.5, 0.3499], ["N", 0.0, 0.8333, 0.3499], ["N", 1.0, 0.3333, 0.3499], ["H", 0.3333, 1.0, 0.3289], ["H", 0.1667, 0.1667, 0.3289], ["H", 0.3333, 0.5, 0.3289], ["H", 0.5, 0.8333, 0.3289], ["H", 0.6667, 0.6667, 0.3289], ["H", 0.6667, 0.1667, 0.3289], ["H", 0.8333, 0.5, 0.3289], ["H", 0.0, 0.8333, 0.3289], ["H", 1.0, 0.3333, 0.3289], ["Ga", 0.9936, 0.4919, 0.0002], ["Ga", 0.1785, 0.8322, 0.9994], ["Ga", 0.9983, 0.9947, 0.9989], ["Ga", 0.1624, 0.3256, 0.0006], ["Ga", 0.321, 0.6513, 0.0041], ["Ga", 0.3321, 0.1671, 0.0007], ["Ga", 0.4917, 0.4954, 0.9986], ["Ga", 0.6523, 0.8264, 0.9986], ["Ga", 0.5019, 0.0064, 0.0024], ["Ga", 0.6653, 0.329, 0.9988], ["Ga", 0.8342, 0.6703, 0.9996], ["Ga", 0.8304, 0.163, 0.9979], ["N", 0.1575, 0.6584, 0.0144], ["N", 0.3337, 0.0027, 0.014], ["N", 0.1621, 0.1598, 0.0135], ["N", 0.3273, 0.4891, 0.0148], ["N", 0.4895, 0.8292, 0.0137], ["N", 0.4998, 0.3321, 0.0127], ["N", 0.6615, 0.6648, 0.0123], ["N", 0.8277, 0.993, 0.0109], ["N", 0.67, 0.1677, 0.0139], ["N", 0.8292, 0.499, 0.0127], ["N", 0.0073, 0.8337, 0.0121], ["N", 0.9968, 0.327, 0.013], ["Ga", 0.1646, 0.6657, 0.0539], ["Ga", 0.3329, 0.0003, 0.0537], ["Ga", 0.166, 0.1655, 0.0534], ["Ga", 0.333, 0.4978, 0.0541], ["Ga", 0.4995, 0.8331, 0.0536], ["Ga", 0.5007, 0.3336, 0.0528], ["Ga", 0.6658, 0.6664, 0.0525], ["Ga", 0.8326, 0.9993, 0.0522], ["Ga", 0.6681, 0.1678, 0.0535], ["Ga", 0.8326, 0.4999, 0.0528], ["Ga", 0.0014, 0.8337, 0.0526], ["Ga", 0.9996, 0.3325, 0.053], ["N", 0.0, 0.5, 0.0665], ["N", 0.1667, 0.8333, 0.0665], ["N", 0.0, 0.0, 0.0665], ["N", 0.1667, 0.3333, 0.0665], ["N", 0.3333, 0.6667, 0.0665], ["N", 0.3333, 0.1667, 0.0665], ["N", 0.5, 0.5, 0.0665], ["N", 0.6667, 0.8333, 0.0665], ["N", 0.5, 0.0, 0.0665], ["N", 0.6667, 0.3333, 0.0665], ["N", 0.8333, 0.6667, 0.0665], ["N", 0.8333, 0.1667, 0.0665], ["Ga", 0.0, 0.5, 0.1067], ["Ga", 0.1667, 0.8333, 0.1067], ["Ga", 0.0, 0.0, 0.1067], ["Ga", 0.1667, 0.3333, 0.1067], ["Ga", 0.3333, 0.6667, 0.1067], ["Ga", 0.3333, 0.1667, 0.1067], ["Ga", 0.5, 0.5, 0.1067], ["Ga", 0.6667, 0.8333, 0.1067], ["Ga", 0.5, 0.0, 0.1067], ["Ga", 0.6667, 0.3333, 0.1067], ["Ga", 0.8333, 0.6667, 0.1067], ["Ga", 0.8333, 0.1667, 0.1067], ["N", 0.1667, 0.6667, 0.1199], ["N", 0.3333, 1.0, 0.1199], ["N", 0.1667, 0.1667, 0.1199], ["N", 0.3333, 0.5, 0.1199], ["N", 0.5, 0.8333, 0.1199], ["N", 0.5, 0.3333, 0.1199], ["N", 0.6667, 0.6667, 0.1199], ["N", 0.8333, 1.0, 0.1199], ["N", 0.6667, 0.1667, 0.1199], ["N", 0.8333, 0.5, 0.1199], ["N", 0.0, 0.8333, 0.1199], ["N", 1.0, 0.3333, 0.1199], ["Ga", 0.1667, 0.6667, 0.1601], ["Ga", 0.3333, 1.0, 0.1601], ["Ga", 0.1667, 0.1667, 0.1601], ["Ga", 0.3333, 0.5, 0.1601], ["Ga", 0.5, 0.8333, 0.1601], ["Ga", 0.5, 0.3333, 0.1601], ["Ga", 0.6667, 0.6667, 0.1601], ["Ga", 0.8333, 1.0, 0.1601], ["Ga", 0.6667, 0.1667, 0.1601], ["Ga", 0.8333, 0.5, 0.1601], ["Ga", 0.0, 0.8333, 0.1601], ["Ga", 1.0, 0.3333, 0.1601], ["N", 0.0, 0.5, 0.1732], ["N", 0.1667, 0.8333, 0.1732], ["N", 0.0, 0.0, 0.1732], ["N", 0.1667, 0.3333, 0.1732], ["N", 0.3333, 0.6667, 0.1732], ["N", 0.3333, 0.1667, 0.1732], ["N", 0.5, 0.5, 0.1732], ["N", 0.6667, 0.8333, 0.1732], ["N", 0.5, 0.0, 0.1732], ["N", 0.6667, 0.3333, 0.1732], ["N", 0.8333, 0.6667, 0.1732], ["N", 0.8333, 0.1667, 0.1732], ["Ga", 0.0, 0.5, 0.2134], ["Ga", 0.1667, 0.8333, 0.2134], ["Ga", 0.0, 0.0, 0.2134], ["Ga", 0.1667, 0.3333, 0.2134], ["Ga", 0.3333, 0.6667, 0.2134], ["Ga", 0.3333, 0.1667, 0.2134], ["Ga", 0.5, 0.5, 0.2134], ["Ga", 0.6667, 0.8333, 0.2134], ["Ga", 0.5, 0.0, 0.2134], ["Ga", 0.6667, 0.3333, 0.2134], ["Ga", 0.8333, 0.6667, 0.2134], ["Ga", 0.8333, 0.1667, 0.2134], ["N", 0.1667, 0.6667, 0.2266], ["N", 0.3333, 1.0, 0.2266], ["N", 0.1667, 0.1667, 0.2266], ["N", 0.3333, 0.5, 0.2266], ["N", 0.5, 0.8333, 0.2266], ["N", 0.5, 0.3333, 0.2266], ["N", 0.6667, 0.6667, 0.2266], ["N", 0.8333, 1.0, 0.2266], ["N", 0.6667, 0.1667, 0.2266], ["N", 0.8333, 0.5, 0.2266], ["N", 0.0, 0.8333, 0.2266], ["N", 1.0, 0.3333, 0.2266], ["H", 0.3333, 1.0, 0.2476], ["H", 0.1667, 0.1667, 0.2476], ["H", 0.3333, 0.5, 0.2476], ["H", 0.5, 0.8333, 0.2476], ["H", 0.6667, 0.6667, 0.2476], ["H", 0.6667, 0.1667, 0.2476], ["H", 0.8333, 0.5, 0.2476], ["H", 0.0, 0.8333, 0.2476], ["H", 1.0, 0.3333, 0.2476], ["O", 0.1555, 0.3891, 0.613], ["O", 0.0418, 0.7919, 0.7216], ["O", 0.2669, 0.9048, 0.6777], ["O", 0.6424, 0.0234, 0.6631], ["O", 0.3111, 0.5947, 0.7868], ["O", 0.9779, 0.0083, 0.8987], ["Ta", 0.4709, 0.314, 0.6363], ["Ca", 0.3097, 0.4833, 0.9349], ["O", 0.3159, 0.192, 0.7792], ["Ca", 0.1094, 0.2566, 0.6479], ["O", 0.4937, 0.4656, 0.6117], ["O", 0.6046, 0.8261, 0.9612], ["Ca", 0.8299, 0.2975, 0.7643], ["O", 0.1356, 0.3225, 0.784], ["O", 0.9777, 0.4745, 0.9623], ["O", 0.6081, 0.1921, 0.7798], ["O", 0.5546, 0.4267, 0.7907], ["Ca", 0.8005, 0.8625, 0.9363], ["O", 0.2556, 0.9028, 0.7878], ["Ta", 0.4798, 0.2274, 0.762], ["Ta", 0.7445, 0.2938, 0.8728], ["O", 0.8219, 0.4957, 0.7503], ["O", 0.9024, 0.3065, 0.7201], ["Ca", 0.6681, 0.1052, 0.8195], ["Ta", 0.2888, 0.5671, 0.6985], ["Ca", 0.5066, 0.6342, 0.6387], ["O", 0.4701, 0.4844, 0.9617], ["Ta", 0.0032, 0.1379, 0.795], ["O", 0.0238, 0.0486, 0.6166], ["O", 0.4021, 0.7975, 0.9167], ["Ca", 0.3704, 0.4496, 0.7658], ["O", 0.3211, 0.1678, 0.9619], ["O", 0.9998, 0.75, 0.9003], ["O", 0.497, 0.8849, 0.812], ["O", 0.2345, 0.8209, 0.9636], ["O", 0.9566, 0.3283, 0.9094], ["O", 0.1967, 0.8366, 0.6177], ["O", 0.6762, 0.0329, 0.7195], ["O", 0.7862, 0.2963, 0.6673], ["Ta", 0.6604, 0.1602, 0.6369], ["Ta", 0.138, 0.4795, 0.8105], ["Ca", 0.6643, 0.8962, 0.7582], ["O", 0.9908, 0.8866, 0.6654], ["O", 0.678, 0.2178, 0.9094], ["O", 0.3133, 0.6308, 0.9663], ["Ta", 0.42, 0.8184, 0.9527], ["O", 0.998, 0.6189, 0.6734], ["Ca", 0.9921, 0.6811, 0.8341], ["O", 0.8129, 0.1688, 0.616], ["O", 0.1571, 0.4177, 0.8435], ["O", 0.0074, 0.0073, 0.9595], ["O", 0.5241, 0.0251, 0.6124], ["O", 0.8294, 0.182, 0.9604], ["Ca", 0.6544, 0.4627, 0.8334], ["Ca", 0.2138, 0.0467, 0.8158], ["O", 0.6273, 0.4201, 0.882], ["Ta", 0.7878, 0.5923, 0.889], ["Ca", 0.138, 0.5622, 0.6337], ["O", 0.8452, 0.6976, 0.9626], ["Ca", 0.8096, 0.4995, 0.6456], ["O", 0.8169, 0.0896, 0.7859], ["O", 0.5904, 0.4692, 0.6616], ["O", 0.0486, 0.1224, 0.8303], ["O", 0.9494, 0.3967, 0.8026], ["O", 0.6772, 0.696, 0.7581], ["O", 0.8375, 0.4965, 0.9196], ["Ca", 0.0312, 0.2361, 0.8749], ["O", 0.1639, 0.2976, 0.9628], ["Ta", 0.3452, 0.7923, 0.7903], ["O", 0.9513, 0.5221, 0.6123], ["Ta", 0.7165, 0.5593, 0.77], ["O", 0.6094, 0.2377, 0.8451], ["O", 0.9243, 0.1232, 0.6784], ["O", 0.3115, 0.2606, 0.6594], ["Ta", 0.8011, 0.1681, 0.6938], ["O", 0.8256, 0.6209, 0.801], ["Ca", 0.435, 0.9229, 0.713], ["O", 0.8142, 0.1865, 0.8579], ["O", 0.1349, 0.9217, 0.8532], ["O", 0.8063, 0.6788, 0.8554], ["O", 0.4372, 0.8391, 0.7556], ["O", 0.6527, 0.3254, 0.6153], ["Ta", 0.0908, 0.9349, 0.8896], ["O", 0.3521, 0.463, 0.7181], ["Ca", 0.1886, 0.0149, 0.6367], ["Ta", 0.1698, 0.1558, 0.9411], ["O", 0.7079, 0.6702, 0.9112], ["O", 0.4255, 0.7176, 0.6781], ["O", 0.1587, 0.4543, 0.6729], ["O", 0.3956, 0.0981, 0.7328], ["O", 0.177, 0.6687, 0.8164], ["Ca", 0.4543, 0.3437, 0.6983], ["O", 0.6644, 0.3174, 0.9609], ["O", 0.2096, 0.6445, 0.7202], ["O", 0.034, 0.007, 0.7786], ["O", 0.5068, 0.1793, 0.6558], ["O", 0.3494, 0.1765, 0.6099], ["Ca", 0.1695, 0.9594, 0.7521], ["O", 0.5054, 0.0116, 0.9643], ["O", 0.2117, 0.2738, 0.9109], ["O", 0.2359, 0.036, 0.9145], ["O", 0.3587, 0.685, 0.6162], ["Ca", 0.39, 0.8645, 0.6424], ["Ta", 0.8428, 0.3272, 0.9371], ["Ca", 0.6604, 0.5075, 0.9447], ["O", 0.5462, 0.3904, 0.7404], ["Ca", 0.0248, 0.6778, 0.9424], ["O", 0.8721, 0.4809, 0.862], ["Ta", 0.0748, 0.8046, 0.6844], ["Ca", 0.4774, 0.1417, 0.9339], ["O", 0.6764, 0.806, 0.6158], ["Ca", 0.9747, 0.5356, 0.7177], ["Ca", 0.8338, 0.9607, 0.643]]}, "structure_after_r2scan": {"lattice_angstrom": [[9.567, 5.524, 0.0], [-9.567, 5.524, 0.0], [0.0, 0.0, 48.671]], "sites_fractional": [["Ga", 0.9938, 0.4999, 0.5773], ["Ga", 0.1736, 0.8295, 0.5801], ["Ga", 0.0058, 0.0107, 0.5794], ["Ga", 0.1667, 0.3418, 0.5779], ["Ga", 0.339, 0.6678, 0.5785], ["Ga", 0.3337, 0.1664, 0.5731], ["Ga", 0.498, 0.4939, 0.5743], ["Ga", 0.6693, 0.8323, 0.5789], ["Ga", 0.5023, 0.0019, 0.575], ["Ga", 0.6658, 0.3328, 0.5761], ["Ga", 0.8357, 0.6692, 0.57], ["Ga", 0.8347, 0.1689, 0.5773], ["N", 0.1684, 0.664, 0.5645], ["N", 0.3326, 0.9964, 0.5629], ["N", 0.1677, 0.1733, 0.5634], ["N", 0.3364, 0.503, 0.563], ["N", 0.5048, 0.8347, 0.564], ["N", 0.5027, 0.3316, 0.5614], ["N", 0.6662, 0.6658, 0.563], ["N", 0.8352, 0.0008, 0.5648], ["N", 0.6694, 0.1694, 0.5629], ["N", 0.8289, 0.4993, 0.5621], ["N", 0.0062, 0.8385, 0.5658], ["N", 0.9966, 0.335, 0.5634], ["Ga", 0.1675, 0.6665, 0.5243], ["Ga", 0.3331, 0.9986, 0.5231], ["Ga", 0.166, 0.1683, 0.5235], ["Ga", 0.3326, 0.5004, 0.5234], ["Ga", 0.5004, 0.8327, 0.5238], ["Ga", 0.5009, 0.3333, 0.5222], ["Ga", 0.6651, 0.667, 0.5226], ["Ga", 0.8335, 0.0002, 0.5243], ["Ga", 0.6675, 0.1671, 0.5231], ["Ga", 0.8329, 0.4982, 0.5222], ["Ga", 0.0039, 0.8369, 0.5237], ["Ga", 0.9995, 0.3334, 0.5237], ["N", 0.0, 0.5, 0.51], ["N", 0.1667, 0.8333, 0.51], ["N", 0.0, 0.0, 0.51], ["N", 0.1667, 0.3333, 0.51], ["N", 0.3333, 0.6667, 0.51], ["N", 0.3333, 0.1667, 0.51], ["N", 0.5, 0.5, 0.51], ["N", 0.6667, 0.8333, 0.51], ["N", 0.5, 0.0, 0.51], ["N", 0.6667, 0.3333, 0.51], ["N", 0.8333, 0.6667, 0.51], ["N", 0.8333, 0.1667, 0.51], ["Ga", 0.0, 0.5, 0.4698], ["Ga", 0.1667, 0.8333, 0.4698], ["Ga", 0.0, 0.0, 0.4698], ["Ga", 0.1667, 0.3333, 0.4698], ["Ga", 0.3333, 0.6667, 0.4698], ["Ga", 0.3333, 0.1667, 0.4698], ["Ga", 0.5, 0.5, 0.4698], ["Ga", 0.6667, 0.8333, 0.4698], ["Ga", 0.5, 0.0, 0.4698], ["Ga", 0.6667, 0.3333, 0.4698], ["Ga", 0.8333, 0.6667, 0.4698], ["Ga", 0.8333, 0.1667, 0.4698], ["N", 0.1667, 0.6667, 0.4566], ["N", 0.3333, 1.0, 0.4566], ["N", 0.1667, 0.1667, 0.4566], ["N", 0.3333, 0.5, 0.4566], ["N", 0.5, 0.8333, 0.4566], ["N", 0.5, 0.3333, 0.4566], ["N", 0.6667, 0.6667, 0.4566], ["N", 0.8333, 1.0, 0.4566], ["N", 0.6667, 0.1667, 0.4566], ["N", 0.8333, 0.5, 0.4566], ["N", 0.0, 0.8333, 0.4566], ["N", 1.0, 0.3333, 0.4566], ["Ga", 0.1667, 0.6667, 0.4164], ["Ga", 0.3333, 1.0, 0.4164], ["Ga", 0.1667, 0.1667, 0.4164], ["Ga", 0.3333, 0.5, 0.4164], ["Ga", 0.5, 0.8333, 0.4164], ["Ga", 0.5, 0.3333, 0.4164], ["Ga", 0.6667, 0.6667, 0.4164], ["Ga", 0.8333, 1.0, 0.4164], ["Ga", 0.6667, 0.1667, 0.4164], ["Ga", 0.8333, 0.5, 0.4164], ["Ga", 0.0, 0.8333, 0.4164], ["Ga", 1.0, 0.3333, 0.4164], ["N", 0.0, 0.5, 0.4032], ["N", 0.1667, 0.8333, 0.4032], ["N", 0.0, 0.0, 0.4032], ["N", 0.1667, 0.3333, 0.4032], ["N", 0.3333, 0.6667, 0.4032], ["N", 0.3333, 0.1667, 0.4032], ["N", 0.5, 0.5, 0.4032], ["N", 0.6667, 0.8333, 0.4032], ["N", 0.5, 0.0, 0.4032], ["N", 0.6667, 0.3333, 0.4032], ["N", 0.8333, 0.6667, 0.4032], ["N", 0.8333, 0.1667, 0.4032], ["Ga", 0.0, 0.5, 0.363], ["Ga", 0.1667, 0.8333, 0.363], ["Ga", 0.0, 0.0, 0.363], ["Ga", 0.1667, 0.3333, 0.363], ["Ga", 0.3333, 0.6667, 0.363], ["Ga", 0.3333, 0.1667, 0.363], ["Ga", 0.5, 0.5, 0.363], ["Ga", 0.6667, 0.8333, 0.363], ["Ga", 0.5, 0.0, 0.363], ["Ga", 0.6667, 0.3333, 0.363], ["Ga", 0.8333, 0.6667, 0.363], ["Ga", 0.8333, 0.1667, 0.363], ["N", 0.1667, 0.6667, 0.3499], ["N", 0.3333, 1.0, 0.3499], ["N", 0.1667, 0.1667, 0.3499], ["N", 0.3333, 0.5, 0.3499], ["N", 0.5, 0.8333, 0.3499], ["N", 0.5, 0.3333, 0.3499], ["N", 0.6667, 0.6667, 0.3499], ["N", 0.8333, 1.0, 0.3499], ["N", 0.6667, 0.1667, 0.3499], ["N", 0.8333, 0.5, 0.3499], ["N", 0.0, 0.8333, 0.3499], ["N", 1.0, 0.3333, 0.3499], ["H", 0.3333, 1.0, 0.3289], ["H", 0.1667, 0.1667, 0.3289], ["H", 0.3333, 0.5, 0.3289], ["H", 0.5, 0.8333, 0.3289], ["H", 0.6667, 0.6667, 0.3289], ["H", 0.6667, 0.1667, 0.3289], ["H", 0.8333, 0.5, 0.3289], ["H", 0.0, 0.8333, 0.3289], ["H", 1.0, 0.3333, 0.3289], ["Ga", 0.9959, 0.495, 0.0004], ["Ga", 0.1811, 0.8358, 0.9999], ["Ga", 0.0013, 0.9982, 0.9991], ["Ga", 0.1644, 0.3278, 0.0002], ["Ga", 0.3234, 0.6542, 0.0033], ["Ga", 0.3333, 0.1694, 0.0004], ["Ga", 0.4955, 0.4984, 0.9986], ["Ga", 0.6544, 0.8299, 0.9985], ["Ga", 0.504, 0.01, 0.003], ["Ga", 0.6682, 0.3331, 0.9987], ["Ga", 0.836, 0.6737, 0.9997], ["Ga", 0.833, 0.1666, 0.9979], ["N", 0.1605, 0.6611, 0.0142], ["N", 0.3359, 0.0062, 0.0142], ["N", 0.1647, 0.1632, 0.0136], ["N", 0.3296, 0.492, 0.0143], ["N", 0.4914, 0.832, 0.0136], ["N", 0.5018, 0.3339, 0.0124], ["N", 0.6636, 0.6683, 0.0123], ["N", 0.8299, 0.9963, 0.0108], ["N", 0.6732, 0.1718, 0.0138], ["N", 0.8316, 0.5021, 0.0126], ["N", 0.0095, 0.8366, 0.0123], ["N", 0.9994, 0.3299, 0.0128], ["Ga", 0.1651, 0.6659, 0.0538], ["Ga", 0.333, 0.0009, 0.0539], ["Ga", 0.1664, 0.1661, 0.0534], ["Ga", 0.3331, 0.4981, 0.0538], ["Ga", 0.4995, 0.8332, 0.0536], ["Ga", 0.5008, 0.3337, 0.0527], ["Ga", 0.666, 0.6668, 0.0526], ["Ga", 0.8327, 0.9996, 0.0522], ["Ga", 0.6687, 0.1686, 0.0535], ["Ga", 0.8327, 0.5003, 0.0528], ["Ga", 0.0016, 0.834, 0.0527], ["Ga", 1.0, 0.3328, 0.053], ["N", 0.0, 0.5, 0.0665], ["N", 0.1667, 0.8333, 0.0665], ["N", 0.0, 0.0, 0.0665], ["N", 0.1667, 0.3333, 0.0665], ["N", 0.3333, 0.6667, 0.0665], ["N", 0.3333, 0.1667, 0.0665], ["N", 0.5, 0.5, 0.0665], ["N", 0.6667, 0.8333, 0.0665], ["N", 0.5, 0.0, 0.0665], ["N", 0.6667, 0.3333, 0.0665], ["N", 0.8333, 0.6667, 0.0665], ["N", 0.8333, 0.1667, 0.0665], ["Ga", 0.0, 0.5, 0.1067], ["Ga", 0.1667, 0.8333, 0.1067], ["Ga", 0.0, 0.0, 0.1067], ["Ga", 0.1667, 0.3333, 0.1067], ["Ga", 0.3333, 0.6667, 0.1067], ["Ga", 0.3333, 0.1667, 0.1067], ["Ga", 0.5, 0.5, 0.1067], ["Ga", 0.6667, 0.8333, 0.1067], ["Ga", 0.5, 0.0, 0.1067], ["Ga", 0.6667, 0.3333, 0.1067], ["Ga", 0.8333, 0.6667, 0.1067], ["Ga", 0.8333, 0.1667, 0.1067], ["N", 0.1667, 0.6667, 0.1199], ["N", 0.3333, 1.0, 0.1199], ["N", 0.1667, 0.1667, 0.1199], ["N", 0.3333, 0.5, 0.1199], ["N", 0.5, 0.8333, 0.1199], ["N", 0.5, 0.3333, 0.1199], ["N", 0.6667, 0.6667, 0.1199], ["N", 0.8333, 1.0, 0.1199], ["N", 0.6667, 0.1667, 0.1199], ["N", 0.8333, 0.5, 0.1199], ["N", 0.0, 0.8333, 0.1199], ["N", 1.0, 0.3333, 0.1199], ["Ga", 0.1667, 0.6667, 0.1601], ["Ga", 0.3333, 1.0, 0.1601], ["Ga", 0.1667, 0.1667, 0.1601], ["Ga", 0.3333, 0.5, 0.1601], ["Ga", 0.5, 0.8333, 0.1601], ["Ga", 0.5, 0.3333, 0.1601], ["Ga", 0.6667, 0.6667, 0.1601], ["Ga", 0.8333, 1.0, 0.1601], ["Ga", 0.6667, 0.1667, 0.1601], ["Ga", 0.8333, 0.5, 0.1601], ["Ga", 0.0, 0.8333, 0.1601], ["Ga", 1.0, 0.3333, 0.1601], ["N", 0.0, 0.5, 0.1732], ["N", 0.1667, 0.8333, 0.1732], ["N", 0.0, 0.0, 0.1732], ["N", 0.1667, 0.3333, 0.1732], ["N", 0.3333, 0.6667, 0.1732], ["N", 0.3333, 0.1667, 0.1732], ["N", 0.5, 0.5, 0.1732], ["N", 0.6667, 0.8333, 0.1732], ["N", 0.5, 0.0, 0.1732], ["N", 0.6667, 0.3333, 0.1732], ["N", 0.8333, 0.6667, 0.1732], ["N", 0.8333, 0.1667, 0.1732], ["Ga", 0.0, 0.5, 0.2134], ["Ga", 0.1667, 0.8333, 0.2134], ["Ga", 0.0, 0.0, 0.2134], ["Ga", 0.1667, 0.3333, 0.2134], ["Ga", 0.3333, 0.6667, 0.2134], ["Ga", 0.3333, 0.1667, 0.2134], ["Ga", 0.5, 0.5, 0.2134], ["Ga", 0.6667, 0.8333, 0.2134], ["Ga", 0.5, 0.0, 0.2134], ["Ga", 0.6667, 0.3333, 0.2134], ["Ga", 0.8333, 0.6667, 0.2134], ["Ga", 0.8333, 0.1667, 0.2134], ["N", 0.1667, 0.6667, 0.2266], ["N", 0.3333, 1.0, 0.2266], ["N", 0.1667, 0.1667, 0.2266], ["N", 0.3333, 0.5, 0.2266], ["N", 0.5, 0.8333, 0.2266], ["N", 0.5, 0.3333, 0.2266], ["N", 0.6667, 0.6667, 0.2266], ["N", 0.8333, 1.0, 0.2266], ["N", 0.6667, 0.1667, 0.2266], ["N", 0.8333, 0.5, 0.2266], ["N", 0.0, 0.8333, 0.2266], ["N", 1.0, 0.3333, 0.2266], ["H", 0.3333, 1.0, 0.2476], ["H", 0.1667, 0.1667, 0.2476], ["H", 0.3333, 0.5, 0.2476], ["H", 0.5, 0.8333, 0.2476], ["H", 0.6667, 0.6667, 0.2476], ["H", 0.6667, 0.1667, 0.2476], ["H", 0.8333, 0.5, 0.2476], ["H", 0.0, 0.8333, 0.2476], ["H", 1.0, 0.3333, 0.2476], ["O", 0.1571, 0.3825, 0.6134], ["O", 0.0571, 0.7927, 0.723], ["O", 0.2715, 0.8947, 0.6778], ["O", 0.6465, 0.0204, 0.6632], ["O", 0.3485, 0.597, 0.7909], ["O", 0.0031, 0.026, 0.9028], ["Ta", 0.4755, 0.3127, 0.6361], ["Ca", 0.3186, 0.4882, 0.9354], ["O", 0.3412, 0.1846, 0.7777], ["Ca", 0.1142, 0.2497, 0.6479], ["O", 0.4955, 0.4632, 0.6115], ["O", 0.6092, 0.8335, 0.9611], ["Ca", 0.8412, 0.2766, 0.7641], ["O", 0.1947, 0.3212, 0.7894], ["O", 0.9823, 0.481, 0.9624], ["O", 0.6255, 0.181, 0.7804], ["O", 0.5791, 0.4187, 0.7902], ["Ca", 0.8074, 0.8729, 0.9368], ["O", 0.2556, 0.892, 0.79], ["Ta", 0.5039, 0.2199, 0.761], ["Ta", 0.7704, 0.3055, 0.8738], ["O", 0.8476, 0.4844, 0.752], ["O", 0.9103, 0.2946, 0.7198], ["Ca", 0.6793, 0.0979, 0.8217], ["Ta", 0.3045, 0.5576, 0.6987], ["Ca", 0.5122, 0.6319, 0.6385], ["O", 0.4798, 0.491, 0.9616], ["Ta", 0.0153, 0.1519, 0.7984], ["O", 0.0271, 0.0414, 0.6168], ["O", 0.412, 0.8263, 0.9166], ["Ca", 0.403, 0.4515, 0.7664], ["O", 0.322, 0.1694, 0.9615], ["O", 0.0206, 0.7633, 0.9006], ["O", 0.4902, 0.8841, 0.8164], ["O", 0.24, 0.8279, 0.9642], ["O", 0.9525, 0.3353, 0.9076], ["O", 0.2024, 0.835, 0.6172], ["O", 0.6842, 0.022, 0.7196], ["O", 0.7936, 0.2911, 0.6674], ["Ta", 0.6657, 0.1585, 0.637], ["Ta", 0.1742, 0.4695, 0.8116], ["Ca", 0.6809, 0.8863, 0.7582], ["O", 0.9965, 0.8809, 0.6665], ["O", 0.6831, 0.2284, 0.9095], ["O", 0.3197, 0.6388, 0.9653], ["Ta", 0.4254, 0.8296, 0.9526], ["O", 0.0025, 0.6133, 0.6748], ["Ca", 0.0181, 0.6982, 0.833], ["O", 0.8161, 0.1685, 0.6156], ["O", 0.1971, 0.4316, 0.8463], ["O", 0.0132, 0.0128, 0.9601], ["O", 0.5272, 0.0235, 0.6128], ["O", 0.8351, 0.1892, 0.9603], ["Ca", 0.6759, 0.4703, 0.8337], ["Ca", 0.23, 0.0623, 0.8157], ["O", 0.6456, 0.4384, 0.8811], ["Ta", 0.8075, 0.6071, 0.8883], ["Ca", 0.1412, 0.554, 0.6343], ["O", 0.8481, 0.7029, 0.9626], ["Ca", 0.8156, 0.4976, 0.6463], ["O", 0.8224, 0.0702, 0.7865], ["O", 0.5969, 0.4682, 0.6612], ["O", 0.0504, 0.1241, 0.8335], ["O", 0.984, 0.334, 0.8015], ["O", 0.691, 0.682, 0.7573], ["O", 0.8493, 0.5082, 0.9194], ["Ca", 0.0494, 0.2472, 0.8761], ["O", 0.1676, 0.3011, 0.9623], ["Ta", 0.3532, 0.788, 0.7921], ["O", 0.9571, 0.5221, 0.6128], ["Ta", 0.7383, 0.5508, 0.7695], ["O", 0.6379, 0.2502, 0.8455], ["O", 0.9297, 0.1153, 0.6781], ["O", 0.3178, 0.2578, 0.6598], ["Ta", 0.8047, 0.1576, 0.6935], ["O", 0.8452, 0.618, 0.8007], ["Ca", 0.4401, 0.9069, 0.7146], ["O", 0.8321, 0.1911, 0.8592], ["O", 0.1566, 0.9368, 0.8535], ["O", 0.8355, 0.6967, 0.8547], ["O", 0.4522, 0.8362, 0.7584], ["O", 0.6567, 0.3236, 0.6154], ["Ta", 0.1078, 0.9467, 0.8896], ["O", 0.3695, 0.4554, 0.7184], ["Ca", 0.1936, 0.0089, 0.6372], ["Ta", 0.1723, 0.1591, 0.9402], ["O", 0.728, 0.6874, 0.91], ["O", 0.4374, 0.7092, 0.6782], ["O", 0.1693, 0.448, 0.6736], ["O", 0.4142, 0.0887, 0.7324], ["O", 0.1677, 0.6405, 0.8119], ["Ca", 0.4687, 0.3327, 0.6981], ["O", 0.673, 0.3271, 0.9604], ["O", 0.2298, 0.6378, 0.7209], ["O", 0.0588, 0.0276, 0.7815], ["O", 0.5142, 0.181, 0.6563], ["O", 0.3518, 0.1733, 0.6102], ["Ca", 0.1822, 0.9647, 0.7541], ["O", 0.5108, 0.0205, 0.965], ["O", 0.2245, 0.2858, 0.911], ["O", 0.2535, 0.047, 0.9138], ["O", 0.3603, 0.6799, 0.6162], ["Ca", 0.3949, 0.8602, 0.6424], ["Ta", 0.8461, 0.3345, 0.9375], ["Ca", 0.6675, 0.5165, 0.9429], ["O", 0.5741, 0.384, 0.7393], ["Ca", 0.0316, 0.6873, 0.9431], ["O", 0.8933, 0.4927, 0.8617], ["Ta", 0.0811, 0.7996, 0.6856], ["Ca", 0.4819, 0.1456, 0.9334], ["O", 0.6817, 0.8037, 0.6156], ["Ca", 0.9934, 0.5261, 0.7181], ["Ca", 0.8403, 0.9492, 0.6437]]}, "definitions": "The barrier for holes is the channel's valence edge less the insulator's, and that for electrons is the insulator's conduction edge less the channel's. By our own rule, the glass's valence edge passes over one filled level for every 20 anions, which in oxides usually puts it 0.2 to 0.7 eV under the highest, and with nitrogen can put it further. Its conduction edge passes over up to as many empty levels that are spread over fewer than ten atoms.", "run_times": ["r²SCAN and HSE06 on the channel's crystal (4 atoms): 11 s on 16 vCPUs (Intel Xeon).", "melt, quench and vibrations of the glass with PET-MAD, 6 runs (104 atoms): 1,670 to 2,508 s each on 4 vCPUs (AMD EPYC).", "r²SCAN relaxation of the glass in the DFT code, 6 runs (104 atoms): 257 to 1,081 s each on 16 vCPUs (AMD EPYC, Intel Xeon).", "levels of the glass in the DFT code, once with HSE06 and twice with dielectric-dependent PBE0, 6 runs (104 atoms): 251 to 654 s each on 16 vCPUs (AMD EPYC, Intel Xeon).", "melt and quench of the insulator on the channel with PET-MAD, 10 runs (281 atoms): 1,226 to 1,910 s each on 16 vCPUs (AMD EPYC, Intel Xeon).", "r²SCAN relaxation of the stack in the DFT code, 10 runs (371 atoms): 450 to 1,004 s each on 16 vCPUs (AMD EPYC, Intel Xeon)."]}